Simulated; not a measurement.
{"material": "amorphous Ge₀.₆Mg₀.₄O₁.₆ on GaN", "family": "amorphous insulators on GaN and silicon carbide", "design": {"channel": "GaN", "host": "Ge", "guest": "Mg", "share": 0.4, "nitrogen": 0}, "what": "one cell of amorphous Ge₀.₆Mg₀.₄O₁.₆", "formula": "Mg18Ge27O72", "method": "Quenched from the melt with the learned potential PET-MAD, which also gave the vibrations, and relaxed with its cell in r²SCAN (our DFT code). The gap with vibrations is from one snapshot, so its difference from the gap at rest is noisy. A gap is at Γ. It passes over one filled level for every 20 anions, and up to as many empty ones that are spread over fewer than ten atoms. The optical permittivity is from r²SCAN in VASP.", "check_against_measurements": {"summary": "Barriers for holes were compared with 18 photoemission values from three groups, mostly of simple oxides on GaN. A change of insulator within one group's values was 0.63 eV off, against 1.03 eV for predicting no change, but among the metal oxides alone it was hardly better than predicting no change. Barriers for electrons failed the same check (1.6 eV off, no better than no change), and oxynitrides, the interface's own dipole and the other properties are unchecked.", "properties": {"barrier for holes": {"bar": "missed, with an error in a change of 0.63 eV, where 0.5 was allowed and predicting no change gives 1.03", "least_change_taken_as_resolved": "0.65 eV"}}, "failed": {"barrier for electrons": "an error in a change of 1.63 eV, against a bar of 0.50 and 1.60 for predicting no change"}}, "caveats": ["The hybrid's gaps of these glasses can miss those of real films by about 2 eV either way. Silica's is 9.9 eV against a measured 8.9 (Afanas'ev and Stesmans, 2000), and MgO's barriers on GaN are 2.3 eV for holes and 0.1 for electrons, against a measured 1.2 and 2.8 (Supardan and colleagues, 2019)."], "caution": "Some of these results are doubtful; see the notes after them.", "quench_ps": 15.0, "partly_crystallised": false, "density_g_cm3": 3.928, "optical_permittivity_zz": 2.837, "gap_ev": {"r2scan": 3.324, "hse06": 4.493, "dielectric_dependent_pbe0": 6.304, "dielectric_dependent_pbe0_with_vibrations": 5.847}, "cations": {"Ge": {"anions_around": 4.296, "median_bond_angstrom": 1.781}, "Mg": {"anions_around": 4.833, "median_bond_angstrom": 2.025}}, "largest_force_left_ev_angstrom": 0.029, "structure_from_learned_potential": {"lattice_angstrom": [[11.459, 0.0, 0.0], [0.0, 11.459, 0.0], [0.0, 0.0, 11.459]], "sites_fractional": [["O", 0.8478, 0.1647, 0.2269], ["Ge", 0.5056, 0.4401, 0.6726], ["O", 0.2454, 0.5351, 0.5025], ["O", 0.4911, 0.6573, 0.8355], ["Ge", 0.0989, 0.1262, 0.1187], ["O", 0.8029, 0.5883, 0.1959], ["Mg", 0.2996, 0.0236, 0.6446], ["Mg", 0.2901, 0.2966, 0.2458], ["Mg", 0.703, 0.1057, 0.8994], ["O", 0.161, 0.2871, 0.658], ["O", 0.8696, 0.3857, 0.78], ["Ge", 0.1711, 0.0371, 0.3644], ["O", 0.0542, 0.5117, 0.3477], ["Mg", 0.1834, 0.7808, 0.608], ["O", 0.2537, 0.5141, 0.9105], ["O", 0.7996, 0.1143, 0.4486], ["Ge", 0.9992, 0.6509, 0.0221], ["Ge", 0.2014, 0.6587, 0.8621], ["O", 0.6799, 0.017, 0.619], ["Mg", 0.4596, 0.2456, 0.8232], ["O", 0.6938, 0.807, 0.1743], ["O", 0.1611, 0.1548, 0.2601], ["O", 0.5108, 0.6016, 0.6232], ["O", 0.2692, 0.9388, 0.311], ["O", 0.0847, 0.7262, 0.484], ["Mg", 0.967, 0.8468, 0.4485], ["O", 0.5692, 0.289, 0.6902], ["O", 0.9221, 0.7712, 0.0869], ["Mg", 0.9419, 0.145, 0.3686], ["O", 0.0549, 0.0814, 0.8317], ["O", 0.0677, 0.7215, 0.9038], ["Mg", 0.9459, 0.2244, 0.8149], ["O", 0.4495, 0.0618, 0.0497], ["O", 0.8549, 0.641, 0.7395], ["O", 0.9256, 0.8614, 0.614], ["O", 0.4124, 0.184, 0.2798], ["O", 0.943, 0.0989, 0.6366], ["Ge", 0.7135, 0.3287, 0.7482], ["Mg", 0.4625, 0.2208, 0.452], ["O", 0.2881, 0.3088, 0.4289], ["O", 0.591, 0.0251, 0.2694], ["Mg", 0.3952, 0.6183, 0.2405], ["Ge", 0.1763, 0.2547, 0.5169], ["Ge", 0.434, 0.7028, 0.9646], ["O", 0.4658, 0.5859, 0.3945], ["Ge", 0.7671, 0.5395, 0.0552], ["Ge", 0.6684, 0.8215, 0.0209], ["Mg", 0.4231, 0.7395, 0.6904], ["O", 0.9204, 0.9017, 0.8215], ["O", 0.4463, 0.7873, 0.2754], ["O", 0.7357, 0.9483, 0.9779], ["O", 0.0402, 0.2794, 0.4415], ["Ge", 0.7897, 0.1282, 0.5999], ["O", 0.6128, 0.2213, 0.1371], ["O", 0.3308, 0.8152, 0.5209], ["Ge", 0.0085, 0.9783, 0.7108], ["Ge", 0.8403, 0.7988, 0.7269], ["O", 0.3128, 0.1245, 0.8043], ["O", 0.5138, 0.8312, 0.0022], ["O", 0.4635, 0.3932, 0.5254], ["O", 0.4376, 0.914, 0.7255], ["Ge", 0.9707, 0.4216, 0.4385], ["Ge", 0.3304, 0.8103, 0.3692], ["O", 0.0235, 0.2673, 0.1039], ["Ge", 0.5395, 0.0262, 0.6773], ["Ge", 0.1504, 0.6137, 0.4087], ["O", 0.7693, 0.3012, 0.5861], ["O", 0.8623, 0.7866, 0.3427], ["O", 0.2136, 0.1228, 0.02], ["O", 0.2928, 0.7563, 0.9496], ["Mg", 0.5979, 0.858, 0.315], ["O", 0.083, 0.5281, 0.7733], ["Mg", 0.7009, 0.1493, 0.3101], ["O", 0.0138, 0.0071, 0.1135], ["Ge", 0.582, 0.627, 0.4853], ["Ge", 0.8691, 0.2366, 0.0976], ["O", 0.7107, 0.6815, 0.9718], ["O", 0.6901, 0.5168, 0.4854], ["O", 0.446, 0.0967, 0.5777], ["O", 0.7786, 0.1782, 0.7548], ["O", 0.2136, 0.1033, 0.4986], ["Ge", 0.9419, 0.5134, 0.7229], ["O", 0.6217, 0.4918, 0.0457], ["Ge", 0.3641, 0.4642, 0.4299], ["Ge", 0.3528, 0.4514, 0.0167], ["O", 0.9555, 0.4924, 0.5701], ["Ge", 0.4993, 0.1111, 0.1788], ["O", 0.2579, 0.6911, 0.7261], ["Ge", 0.6171, 0.3381, 0.0359], ["O", 0.8437, 0.3765, 0.3695], ["O", 0.4135, 0.5876, 0.0717], ["O", 0.0292, 0.9968, 0.3898], ["O", 0.3444, 0.4561, 0.2787], ["Ge", 0.1823, 0.1602, 0.8742], ["O", 0.3843, 0.401, 0.756], ["O", 0.694, 0.7999, 0.7484], ["Mg", 0.9111, 0.9644, 0.9882], ["O", 0.4608, 0.3471, 0.9814], ["O", 0.5487, 0.0849, 0.8212], ["O", 0.2552, 0.3646, 0.0905], ["O", 0.8947, 0.5453, 0.9689], ["Mg", 0.1037, 0.4059, 0.0247], ["O", 0.7865, 0.3653, 0.0813], ["O", 0.2446, 0.6885, 0.3106], ["Ge", 0.7147, 0.3699, 0.456], ["O", 0.1485, 0.9353, 0.6687], ["O", 0.6242, 0.7653, 0.457], ["Ge", 0.8306, 0.7382, 0.2105], ["O", 0.8619, 0.1528, 0.9694], ["O", 0.0928, 0.562, 0.0938], ["O", 0.6487, 0.4757, 0.7469], ["Mg", 0.2106, 0.4117, 0.7615], ["O", 0.6178, 0.2769, 0.3901], ["Mg", 0.6618, 0.6393, 0.8022], ["Mg", 0.4334, 0.9832, 0.9053], ["O", 0.6591, 0.2802, 0.9004], ["O", 0.1167, 0.3002, 0.8778]]}, "structure_after_r2scan": {"lattice_angstrom": [[11.655, -0.006, 0.012], [-0.006, 11.1, 0.294], [0.012, 0.294, 11.609]], "sites_fractional": [["O", 0.8471, 0.1673, 0.2279], ["Ge", 0.5024, 0.4365, 0.6687], ["O", 0.2393, 0.5298, 0.501], ["O", 0.4975, 0.6542, 0.8336], ["Ge", 0.0989, 0.1233, 0.1223], ["O", 0.8112, 0.5756, 0.1896], ["Mg", 0.2979, 0.0256, 0.6548], ["Mg", 0.2873, 0.2957, 0.2493], ["Mg", 0.6977, 0.1001, 0.9022], ["O", 0.1691, 0.2823, 0.6598], ["O", 0.8638, 0.3805, 0.7801], ["Ge", 0.1644, 0.0385, 0.3705], ["O", 0.0477, 0.5229, 0.3499], ["Mg", 0.1847, 0.7809, 0.6072], ["O", 0.2574, 0.5214, 0.9099], ["O", 0.8031, 0.1147, 0.4537], ["Ge", 0.0086, 0.6532, 0.0208], ["Ge", 0.216, 0.6754, 0.8679], ["O", 0.6691, 0.0233, 0.615], ["Mg", 0.4575, 0.242, 0.8283], ["O", 0.6999, 0.7955, 0.1744], ["O", 0.1557, 0.1601, 0.2611], ["O", 0.5053, 0.6011, 0.6171], ["O", 0.2609, 0.9442, 0.3119], ["O", 0.0863, 0.7326, 0.4863], ["Mg", 0.9581, 0.8452, 0.4511], ["O", 0.5665, 0.2846, 0.6933], ["O", 0.928, 0.7711, 0.0846], ["Mg", 0.9394, 0.1557, 0.3699], ["O", 0.0557, 0.077, 0.8365], ["O", 0.0819, 0.7315, 0.9049], ["Mg", 0.9369, 0.2139, 0.8114], ["O", 0.4572, 0.0672, 0.0504], ["O", 0.8503, 0.6386, 0.7404], ["O", 0.9246, 0.8656, 0.6161], ["O", 0.4119, 0.1817, 0.2808], ["O", 0.9389, 0.1066, 0.6481], ["Ge", 0.7092, 0.326, 0.7482], ["Mg", 0.4615, 0.219, 0.45], ["O", 0.2864, 0.3057, 0.4287], ["O", 0.594, 0.026, 0.2678], ["Mg", 0.3882, 0.6257, 0.2354], ["Ge", 0.1756, 0.2546, 0.52], ["Ge", 0.4464, 0.7021, 0.96], ["O", 0.4556, 0.5943, 0.3937], ["Ge", 0.7792, 0.5327, 0.0495], ["Ge", 0.6777, 0.8155, 0.0219], ["Mg", 0.4248, 0.7389, 0.6856], ["O", 0.9187, 0.8971, 0.8232], ["O", 0.44, 0.7976, 0.2683], ["O", 0.7435, 0.9476, 0.9813], ["O", 0.0405, 0.2837, 0.4479], ["Ge", 0.7861, 0.1284, 0.6026], ["O", 0.6093, 0.2315, 0.143], ["O", 0.3308, 0.8121, 0.5178], ["Ge", 0.0093, 0.9773, 0.7143], ["Ge", 0.8375, 0.801, 0.7287], ["O", 0.3118, 0.1127, 0.8158], ["O", 0.5261, 0.8262, 0.0048], ["O", 0.4594, 0.3906, 0.5241], ["O", 0.4341, 0.9102, 0.7255], ["Ge", 0.9664, 0.4272, 0.4426], ["Ge", 0.3307, 0.814, 0.3681], ["O", 0.0231, 0.2669, 0.0964], ["Ge", 0.5347, 0.0278, 0.6817], ["Ge", 0.1471, 0.6197, 0.4101], ["O", 0.7633, 0.3011, 0.5875], ["O", 0.8748, 0.769, 0.3392], ["O", 0.2108, 0.1111, 0.0248], ["O", 0.3125, 0.7741, 0.9416], ["Mg", 0.5956, 0.8545, 0.3024], ["O", 0.077, 0.5258, 0.7672], ["Mg", 0.7029, 0.1481, 0.3129], ["O", 0.009, 0.005, 0.1203], ["Ge", 0.5738, 0.6288, 0.4798], ["Ge", 0.8723, 0.2319, 0.0927], ["O", 0.7288, 0.6827, 0.9653], ["O", 0.6827, 0.5196, 0.4743], ["O", 0.4392, 0.103, 0.5844], ["O", 0.7706, 0.1707, 0.7577], ["O", 0.2077, 0.0983, 0.5023], ["Ge", 0.9393, 0.5111, 0.7216], ["O", 0.6303, 0.4981, 0.033], ["Ge", 0.3589, 0.4641, 0.4285], ["Ge", 0.3519, 0.4511, 0.017], ["O", 0.9443, 0.497, 0.5692], ["Ge", 0.4996, 0.1154, 0.1799], ["O", 0.2629, 0.6923, 0.7276], ["Ge", 0.6139, 0.3414, 0.0296], ["O", 0.844, 0.3758, 0.3746], ["O", 0.4146, 0.5875, 0.0709], ["O", 0.0235, 0.0007, 0.3944], ["O", 0.3444, 0.4584, 0.2781], ["Ge", 0.1821, 0.1549, 0.879], ["O", 0.3829, 0.4002, 0.7546], ["O", 0.6932, 0.8044, 0.7473], ["Mg", 0.9165, 0.9606, 0.9902], ["O", 0.4608, 0.3512, 0.9793], ["O", 0.545, 0.0769, 0.8254], ["O", 0.2558, 0.3607, 0.0918], ["O", 0.9098, 0.544, 0.9691], ["Mg", 0.1084, 0.4071, 0.0172], ["O", 0.7887, 0.3631, 0.0703], ["O", 0.242, 0.6941, 0.311], ["Ge", 0.7126, 0.3695, 0.4539], ["O", 0.1471, 0.9326, 0.676], ["O", 0.6207, 0.7707, 0.4501], ["Ge", 0.8386, 0.7283, 0.209], ["O", 0.8613, 0.1499, 0.9686], ["O", 0.1044, 0.563, 0.0923], ["O", 0.6462, 0.476, 0.7395], ["Mg", 0.211, 0.4175, 0.7557], ["O", 0.618, 0.2745, 0.3914], ["Mg", 0.6657, 0.6363, 0.8033], ["Mg", 0.4237, 0.9807, 0.9144], ["O", 0.6539, 0.2769, 0.9009], ["O", 0.1306, 0.3025, 0.8782]]}, "notes_on_the_results": {"known_limit": "Against 12 measured cases on GaN and SiC, ten of this method's conduction edges were within about 0.8 eV, as often high as low. MgO's was about 3 eV too low, and that of an oxide of Al and Ti 1.5 eV too high. So a change in the barrier for electrons between insulators was no better than predicting none. "}, "run_times": ["r²SCAN and HSE06 on the channel's crystal in our DFT code (4 atoms): 11 s on 16 vCPUs (Intel Xeon).", "melt, quench and vibrations of the glass with PET-MAD, 6 runs (117 atoms): 1,031 to 1,097 s each on 4 vCPUs (Intel Xeon).", "r²SCAN relaxation of the glass in our DFT code, 6 runs (117 atoms): 153 to 381 s each on 16 vCPUs (AMD EPYC, Intel Xeon).", "levels of the glass in our DFT code, once with HSE06 and twice with dielectric-dependent PBE0, 6 runs (117 atoms): 289 to 491 s each on 16 vCPUs (AMD EPYC).", "melt and quench of the insulator on the channel with PET-MAD, 10 runs (302 atoms): 1,210 to 2,811 s each on 16 vCPUs (AMD EPYC).", "r²SCAN relaxation of the stack in our DFT code, 10 runs (392 atoms): 308 to 694 s each on 16 vCPUs (AMD EPYC, Intel Xeon)."]}